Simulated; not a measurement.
{"formula": "La2WO6", "space_group": "P2/c", "property": "band gap under pressure", "method": {"name": "r²SCAN, from cells of slightly less and more volume with the shape and atoms relaxed, at 0 K", "program": "dft", "known_error": "In our tests of r²SCAN on nine mostly stiff crystals without moments, the gap's dE/d ln V was on average 1.0 eV from the measured one and its dE/dP 7 meV per GPa, though a soft crystal's error per GPa can be many times that."}, "notes": ["The slopes leave out spin–orbit coupling, which can change them.", "The remaining notes are on the crystal's structure and ground state.", "In a wide-gap oxide of Ti, V, Nb, Ta, Mo or W, the gap in r²SCAN is typically 0 to 15% below the measured edge of absorption, by our tests."], "caution": "Some of these results are doubtful; see the notes after them.", "values": {"gap_slope_with_pressure_meV_per_GPa": -1.4, "gap_slope_with_log_volume_eV": 0.18, "least_direct_gap_slope_with_log_volume_eV": -0.02, "hydrostatic_bulk_modulus_GPa": 129}, "structure": {"cell": {"a": 7.903, "b": 5.603, "c": 11.913, "beta": 102.71}, "sites": [["La", "2e", 0, 0.184, 0.25], ["La", "2f", 0.5, 0.2341, 0.25], ["La", "4g", 0.3037, 0.2946, 0.9248], ["W", "4g", 0.2219, 0.2531, 0.6125], ["O", "4g", -0.0019, 0.1392, 0.8912], ["O", "4g", 0.1441, 0.3511, 0.4614], ["O", "4g", 0.2068, 0.5008, 0.2227], ["O", "4g", 0.2764, 0.0419, 0.7631], ["O", "4g", 0.3613, -0.0094, 0.072], ["O", "4g", 0.4322, 0.468, 0.6035]], "relaxed_in": "r²SCAN", "starting_structure": "a calculated one from the Materials Project"}, "ground_state": {"method": "r²SCAN", "program": "dft", "energy_above_hull_meV_per_atom": 19, "band_gap_eV": 3.64, "band_gap_with_spin_orbit_eV": 3.59, "magnetic_order": "none"}, "notes_on_the_results": {"notes": ["With 2% less and more volume (steps of 0.02 in ln V), and the shape and atoms relaxed, the pressure changes by +2.74 and −2.44 GPa, which is a bulk modulus of 129 GPa. Each 1% of volume changes a by 0.40%, b by 0.21% and c by 0.34%, and the angles too.", "The r²SCAN gap changes by −3 meV when squeezed and by +4 meV when stretched, so dE/d ln V is 0.18 eV and dE/dP is −1.4 meV per GPa.", "The least direct gap changes by +1 meV when squeezed and by +1 meV when stretched, so its dE/d ln V is −0.02 eV and its dE/dP is 0.2 meV per GPa. The two sides differ, so that slope is rough.", "A slope of under 1 eV in the volume is within the method's error, so even its sign is unsure.", "The remaining notes are on the crystal's structure and ground state.", "The crystal lies 19 meV per atom above another structure of this formula, one from the Materials Project in space group P2_12_12_1."]}, "run_times": {"this_property": ["r²SCAN relaxation in a fixed cell, 9 runs (36 atoms, 80 k-points): from 54 s (4 steps) to 86 s (5 steps) on 16 vCPUs (Intel Xeon), summing to 11 min.", "r²SCAN single point with band energies, 3 runs (36 atoms, 18 k-points, bands at 34 k-points): 18 to 26 s each on 16 vCPUs (Intel Xeon), summing to 62 s.", "Together these used 3.1 vCPU-hours."]}}